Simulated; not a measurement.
{"step": "SiOC(CH3)(CHC(CH3)(O))* → acac* + Si*", "abbreviations": {"acac": "acetylacetonate, C5H7O2"}, "face": "Mo(111)", "about": "Part of a network of reactions for the thermal atomic layer deposition of Mo on itself. The slab was cut from the crystal at rev-vdW-DF2's lattice (a = 3.149 Å), and is 9.7 Å thick, with its lowest 50% of atoms held. In rev-vdW-DF2 its surface energy is 8% above that of the lowest face that was tried, (110). In rev-vdW-DF2's tests of this slab with Cl, CO and an adatom, a finer k-mesh than the energies' moved an energy of adsorption by up to 0.03 eV (1.5%), a wider cell (where the site was the same) by 0.010 eV (0.6%), and more held layers by 0.06 eV (3.7%), where the percentages are of those energies' mean size.", "method": "Plane-wave PAW DFT in our DFT code. rev-vdW-DF2 made the structures and vibrations, from starts that learned potentials proposed, and r²SCAN+rVV10, optB88-vdW and RPBE are single points on those structures. optB88-vdW is close kin to rev-vdW-DF2, so their agreement shows little, and RPBE has no dispersion, so it binds large fragments too weakly. A star marks what is adsorbed. Each fragment is alone in its cell on a clean face, where a film that grows is crowded and rough. Energies are electronic, with no zero-point energy unless they say so. The slab is Mo84, with its lowest 42 atoms held, in a cell of 1.20 nm² by 27.5 Å, with a dipole correction. Its k-mesh is 2×2 shifted for structures and 3×3 shifted for energies, which are extrapolated from a Gaussian smearing of 0.2 eV. Each energy had a search for lower electronic states. rev-vdW-DF2's also tested for a magnet, and the other methods have spin only where it found one. Wavenumbers are with the slab held still, so by the reduced mass the stretch of a bond to one of its atoms is too low, by up to about half where that atom is much the lighter. Reactants and products are each at their lowest found, and apart, from runs that aren't among those timed here. Atoms count as bonded within 1.22 times the sum of their covalent radii plus 0.1 Å, and hollows of different stacking aren't told apart.", "search": "The learned potential PET-MAD began 18 scans and 40 guesses with the bonds half made, and refined the lowest, which it also tried at 24 other places. Another learned potential climbed from 32 copies of the lowest tops. DFT tried 2 of the lowest paths, and a lower one may exist. Moves between sites and conformers are taken to be faster than the step. One calculator jumped between all these structures, which is the likely cause of any warning on its trajectory's energy.", "known_errors": ["Against 15 barriers of small molecules on Ru, Rh, Ir and NiAl, derived from measurements (three are those of functionals that match molecular beams, one of them RPBE), the mean absolute error was 0.41 eV (46% of the mean size) in rev-vdW-DF2, 0.50 (55%) in r²SCAN+rVV10, 0.35 (39%) in optB88-vdW and 0.16 (18%) in RPBE. On average rev-vdW-DF2 put the 7 from the gas 0.56 eV (77%) too low, the 5 splittings on the surface 0.29 eV (31%) too low and the 3 recombinations 0.28 eV (22%) too high. In rev-vdW-DF2, 29 differences between them of over 0.2 eV (0.87 on average) were 58% off, and 86% had the right sign. So rev-vdW-DF2 missed our pass mark (0.2 eV and 25%, with differences under 50% off and 85% right in sign). RPBE met it. Trends between faces are barely tested. No measured case had a halogen, a precursor or a large ligand, or was on Mo or a silicide.", "A random 162 steps were searched again on PET-MAD alone, about three times as hard and from another seed. In rev-vdW-DF2 its top was over 0.1 eV lower (about 14% of a typical barrier) in 24, and that much higher in 11. Only 10 of the lower ones were converged saddles that lead to the products, and those were at most 0.5 eV lower.", "As a test of the program alone, VASP made r²SCAN+rVV10 single points on the same structures for 1099 steps of smaller fragments without spin. Its barriers differed from our DFT code's by a mean 0.004 eV (0.6% of their mean size), and by at most 0.03."], "outcome": "The top is a saddle that was converged on DFT's forces, with a negative curvature along its mode. DFT relaxations from its two sides gave the structures before and after it. Those could stop at 0.05 eV/Å, so either may be a shelf and no true minimum.", "top_above_the_reactants_eV": {"rev-vdW-DF2": 0.47, "r²SCAN+rVV10": 0.53, "optB88-vdW": 0.44, "RPBE": 0.27, "range": "0.26 eV, 61% of their mean size (0.09 eV without RPBE)"}, "reaction_energy_eV": {"rev-vdW-DF2": -0.73, "r²SCAN+rVV10": -0.89, "optB88-vdW": -0.72, "RPBE": -0.72, "range": "0.17 eV, 22% of their mean size (0.17 eV without RPBE)", "signs": "agree"}, "rates": {"about": "By transition-state theory, at kT/h over the highest in free energy of the top and the two sides, with no tunnelling, diffusion or count of equivalent paths. Where two fragments meet, a constant is per site, and is to be multiplied by both coverages. The adsorbate's atoms vibrate harmonically on a rigid slab, with imaginary modes and those under 50 cm⁻¹ raised to that, which understates the entropy of what is loosely bound.", "°C": [200, 300, 400], "forward": {"rev-vdW-DF2_zero_point_change_to_the_top_eV": -0.03, "rev-vdW-DF2_prefactor_over_the_top_at_300_°C_per_s": "1.5e+13", "log10_rate_constant_per_s": {"rev-vdW-DF2": [8.4, 9.3, 9.9], "r²SCAN+rVV10": [7.8, 8.8, 9.4], "optB88-vdW": [8.8, 9.6, 10.1], "RPBE": [10.5, 11.0, 11.4], "range": [2.7, 2.2, 2.0], "range_without_RPBE": [1.0, 0.8, 0.7]}}, "backward": {"rev-vdW-DF2_zero_point_change_to_the_top_eV": -0.01, "rev-vdW-DF2_prefactor_over_the_top_at_300_°C_per_s": "1.0e+13", "log10_rate_constant_per_s": {"rev-vdW-DF2": [0.4, 2.6, 4.2], "r²SCAN+rVV10": [-2.0, 0.6, 2.5], "optB88-vdW": [0.8, 3.0, 4.5], "RPBE": [2.5, 4.3, 5.6], "range": [4.5, 3.7, 3.1], "range_without_RPBE": [2.8, 2.4, 2.0]}}}, "in_rev-vdW-DF2": {"apart": {"SiOC(CH3)(CHC(CH3)(O))*": "C to 1 Mo (×3); O to 2 Mo; O to 1 Mo; Si to 7 Mo", "acac*": "C to 2 Mo (×2); O to 2 Mo (×2); C to 1 Mo", "Si*": "Si to 7 Mo"}, "along_the_path": {"before": {"eV_against_the_top_on_the_structures_mesh": -0.46, "parting_O14–Si15_Å": 1.89, "bonded": "C to 1 Mo (×3); O to 2 Mo; O to 1 Mo; Si to 7 Mo"}, "top": {"eV_against_the_top_on_the_structures_mesh": 0.0, "parting_O14–Si15_Å": 2.22, "bonded": "O to 1 Mo (×2); C to 1 Mo (×2); Si to 7 Mo"}, "after": {"eV_against_the_top_on_the_structures_mesh": -0.1, "parting_O14–Si15_Å": 2.81, "bonded": "O to 1 Mo (×2); C to 2 Mo; C to 1 Mo; Si to 7 Mo"}}, "at_the_top": {"bonds_to_the_slab_Å": {"O6–Mo(s)": [2.0], "C7–Mo(s)": [2.4], "C9–Mo(s)": [2.19], "O14–Mo(s)": [2.14], "Si15–Mo(s)": [2.52, 2.61, 2.66, 2.71, 2.95, 2.96, 3.05]}, "own_bonds_Å": {"C1–C5": 1.49, "C5–O6": 1.32, "C5–C7": 1.42, "C7–C9": 1.45, "C9–C10": 1.5, "C9–O14": 1.37, "O14–Si15": 2.22}, "bader_charge_e": -1.32, "bader_charges_e": {"C1": 0.01, "C5": 0.64, "O6": -1.15, "C7": -0.18, "C9": 0.4, "C10": 0.03, "O14": -1.1, "Si15": -0.11}, "work_function_eV": {"clean": 4.27, "with_it": 4.04}, "d_band_centre_of_the_bonded_atoms_when_clean_eV": -0.16, "largest_move_of_a_slab_atom_Å": 0.23, "wavenumbers_cm-1": "53i 71 86 110 154 164 171 202 213 234 256 277 281 338 358 410 461 491 497 589 762 817 852 960 976 988 1001 1137 1214 1250 1280 1325 1344 1387 1399 1412 1421 1440 2802 2900 2945 2949 2957 3001 3076", "structure_Å": "C1 0.00 0.00 2.86; H2 0.49 0.19 3.83; H3 0.20 0.90 2.24; H4 -1.08 -0.13 3.00; C5 0.66 -1.18 2.23; O6 1.93 -1.00 1.91; C7 0.10 -2.48 2.11; H8 0.84 -3.30 2.05; C9 -1.28 -2.88 2.30; C10 -1.67 -4.17 2.95; H11 -2.70 -4.44 2.67; H12 -1.63 -4.08 4.05; H13 -0.99 -4.98 2.64; O14 -2.19 -1.86 2.18; Si15 -3.96 -1.75 0.86; Mo(s) 2.82 -0.78 0.14; Mo(s) -1.37 -2.19 0.23; Mo(s) -3.84 -1.74 -1.66; Mo(s) -6.43 -1.25 -0.68; Mo(s) -2.21 0.20 -0.69; Mo(s) -3.03 -4.12 -0.65; Mo(s) -5.54 -3.67 0.04; Mo(s) -4.72 0.66 0.03"}}, "run_times": ["a search for a fragment's poses with the learned potential PET-MAD (99 atoms): 678 s on 16 vCPUs (Intel Xeon).", "a search for a step's saddles with the learned potential PET-MAD (99 atoms): 1,733 s on 16 vCPUs (Intel Xeon).", "rev-vdW-DF2 search for a saddle and its ends in our DFT code, with the learned potential PET-MAD choosing the steps (99 atoms): 3,117 s on 16 vCPUs (Intel Xeon).", "rev-vdW-DF2 relaxation of a slab in our DFT code (84 atoms): 71 s on 16 vCPUs (Intel Xeon).", "rev-vdW-DF2 single point on a slab in our DFT code, with a search for lower electronic states, 3 runs (84 to 99 atoms): 73 to 827 s each on 16 vCPUs (AMD EPYC, Intel Xeon).", "r²SCAN+rVV10 single point on a slab in our DFT code, with a search for lower electronic states, 2 runs (84 to 99 atoms): 220 to 457 s each on 16 vCPUs (AMD EPYC, Intel Xeon).", "optB88-vdW single point on a slab in our DFT code, with a search for lower electronic states, 2 runs (84 to 99 atoms): 70 to 192 s each on 16 vCPUs (AMD EPYC, Intel Xeon).", "RPBE single point on a slab in our DFT code, with a search for lower electronic states, 2 runs (84 to 99 atoms): 80 to 95 s each on 16 vCPUs (AMD EPYC).", "searches for saddles and their ends with a learned potential, and not DFT (99 atoms): 51 s on one shared H100.", "rev-vdW-DF2 force constants of an adsorbate by finite differences in our DFT code, 3 runs (99 atoms): 909 to 2,045 s each on 16 vCPUs (AMD EPYC, Intel Xeon)."]}